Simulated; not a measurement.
{"formula": "Sr3YRhO6", "space_group": "R-3c", "property": "Seebeck coefficient against doping and temperature", "of": {"carriers": "electrons"}, "method": {"name": "Boltzmann equation at a constant relaxation time, on r²SCAN's bands with spin–orbit coupling", "program": "The DFT code and BoltzTraP2 26.3.1"}, "notes": ["BoltzTraP2 interpolated the bands from 64 k-points that symmetry leaves distinct, and misses further points near the edges by about 1 meV.", "Each mass is that of one parabolic band with as many electrons and the same conductivity or Seebeck coefficient.", "The values without an axis are for grains of all orientations side by side.", "While one sign of carrier conducts, the coefficient depends on how the relaxation time changes with energy, and not on its length. The second set of values has scattering in proportion to the density of states, which in doped crystals missed measurements by more, nearly always falling short, and sometimes had the wrong sign.", "Doping only moves the Fermi level in the static crystal's bands, which is crude at 10²¹ per cm³. Phonon drag and polarons are left out, and whether the crystal can be so doped or so heated isn't calculated.", "The remaining notes are on the crystal's structure and ground state.", "In our tests on compounds of Rh, Ir, Pd, Pt or Au with oxygen or a halogen, the gap in r²SCAN was typically 30 to 50% narrower than HSE06's, which may itself be too wide."], "caution": "Some of these results are doubtful; see the notes after them.", "values": {"net_doping_per_cm3": [1e+18, 1e+19, 1e+20, 1e+21], "seebeck_coefficient_microvolt_per_K": {"300 K": [-780, -582, -384, -193], "600 K": [-845, -647, -448, -251], "900 K": [-866, -668, -470, -270]}, "seebeck_coefficient_with_scattering_by_density_of_states_microvolt_per_K": {"300 K": [-731, -533, -337, -156], "600 K": [-832, -634, -436, -243], "900 K": [-866, -668, -470, -272]}, "seebeck_coefficient_by_axis_microvolt_per_K": {"a": {"300 K": [-784, -585, -388, -196], "600 K": [-846, -647, -449, -251], "900 K": [-866, -667, -469, -269]}, "c": {"300 K": [-776, -578, -380, -189], "600 K": [-844, -646, -447, -250], "900 K": [-868, -669, -471, -272]}}, "conductivity_over_relaxation_time_1e18_per_ohm_m_s": {"300 K": [0.0052, 0.052, 0.51, 4.6], "600 K": [0.0035, 0.034, 0.34, 3.3], "900 K": [0.0027, 0.027, 0.27, 2.6]}, "conductivity_over_relaxation_time_by_axis_1e18_per_ohm_m_s": {"a": {"300 K": [0.0044, 0.044, 0.43, 3.9], "600 K": [0.003, 0.03, 0.3, 2.8], "900 K": [0.0023, 0.023, 0.23, 2.2]}, "c": {"300 K": [0.0068, 0.068, 0.67, 5.9], "600 K": [0.0044, 0.044, 0.44, 4.2], "900 K": [0.0035, 0.035, 0.35, 3.4]}}, "fermi_level_above_the_conduction_band_bottom_eV": {"300 K": [-0.18, -0.12, -0.06, 0.0], "600 K": [-0.42, -0.3, -0.18, -0.05], "900 K": [-0.66, -0.49, -0.31, -0.12]}, "conductivity_mass_in_electron_masses": {"300 K": [5.4, 5.4, 5.5, 6.2], "600 K": [8.2, 8.2, 8.2, 8.6], "900 K": [10, 10, 10, 11]}, "seebeck_mass_in_electron_masses": {"300 K": [9.2, 9.2, 9.2, 9.0], "600 K": [7.6, 7.6, 7.6, 7.4], "900 K": [6.0, 6.0, 6.0, 5.7]}, "highest_power_factor_over_relaxation_time_1e10_W_per_m_K2_s": {"300 K": 17, "600 K": 21, "900 K": 19}, "doping_at_that_power_factor_per_cm3": {"300 K": 1e+21, "600 K": 1e+21, "900 K": 1e+21}, "seebeck_coefficient_at_that_power_factor_microvolt_per_K": {"300 K": -193, "600 K": -251, "900 K": -270}, "gap_of_these_bands_eV": 2.62}, "structure": {"cell": {"a": 9.775, "c": 11.335}, "sites": [["Sr", "18e", 0.3696, 0, 0.25], ["Y", "6a", 0, 0, 0.25], ["Rh", "6b", 0, 0, 0], ["O", "36f", 0.0226, 0.179, 0.3877]], "relaxed_in": "r²SCAN", "starting_structure": "a calculated one from the Materials Project"}, "ground_state": {"method": "r²SCAN", "program": "dft", "energy_above_hull_meV_per_atom": 0, "magnetic_order": "none"}, "notes_on_the_results": {"notes": ["The electrons are so heavy that they may hop rather than move in bands, which the calculation assumes.", "The bands have a gap of 2.62 eV, against a gap of 2.63 eV without spin–orbit coupling.", "Within 0.3 eV of their bottom, the conduction bands have minima at a point near k = (0.5, 0, 0.25) (6 valleys) and at Γ (one valley, shared by 2 bands, 0.08 eV higher). Here k is in the reciprocal axes of the conventional cell. Valleys with a barrier of under 15 meV between them count as one.", "The highest power factor is sought among the dopings of 10¹⁷ to 10²¹ per cm³ that give the coefficient the carriers' own sign, and leave the Fermi level within 0.5 eV of the gap. At 300, 600 and 900 K it is still rising at one of those limits."], "on_the_method": {"known_error": "In our only tests with gaps over 1 eV in r²SCAN, on three oxides and TiCoSb, whose gaps reach 2.2 eV, it fell short of all 14 measured coefficients, typically by a third."}}, "run_times": {"this_property": ["r²SCAN+SOC single point with band energies, 2 runs (22 atoms, 32 k-points): 28 s (bands at 23 k-points) and 53 s (bands at 81 k-points) on 16 vCPUs (AMD EPYC).", "BoltzTraP2, band interpolation and Boltzmann transport (22 atoms, 12 bands, 64 irreducible k-points): 5 s on 4 vCPUs (AMD EPYC).", "BoltzTraP2, band interpolation and search for valleys (22 atoms, 12 bands, 64 irreducible k-points): 3 s on 4 vCPUs (AMD EPYC).", "Together these used 22 vCPU-minutes."]}}